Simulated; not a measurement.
{"formula": "Ag2GeF6", "space_group": "P2_1/c", "property": "Bader charges", "method": {"name": "r²SCAN, with Bader's analysis of the density", "program": "our DFT code", "known_error": "In our tests on over 100 crystals, our DFT code's and VASP's mean charges of an element differed by 0.01 e in the median, and by about 0.3 e at most, in perchlorates, where our DFT code's match a calculation with all the electrons."}, "notes": ["A Bader charge is not an oxidation state: in a salt it's usually smaller, and in an alloy it also counts how the atoms share the space.", "Our own script averages the atoms' charges, and gives any maximum of the density on a bond between two like atoms of a non-metal or metalloid to those atoms.", "The remaining notes are on the crystal's structure and ground state.", "The crystal lies 6 meV per atom above another structure of this formula, one from Alexandria in space group P2_1/c too but with its atoms arranged differently.", "r²SCAN puts Cu's and Ag's filled d levels too high, so such a compound's gap is typically 1 to 2 eV too narrow, and can close."], "values": {"mean_charges_e": {"Ag": 0.83, "Ge": 2.78, "F": -0.74}, "mean_basin_volumes_Å3": {"Ag": 19.4, "Ge": 5.4, "F": 13.7}}, "structure": {"cell": {"a": 5.761, "b": 5.705, "c": 9.54, "beta": 125.2}, "sites": [["Ag", "4e", 0.2754, 0.044, 0.761], ["Ge", "2a", 0, 0, 0], ["F", "4e", 0.1223, 0.0342, 0.2206], ["F", "4e", 0.2257, 0.7463, 0.0575], ["F", "4e", 0.2871, 0.1852, 0.0399]], "relaxed_in": "r²SCAN", "starting_structure": "a calculated one from the Open Quantum Materials Database"}, "ground_state": {"method": "r²SCAN", "program": "our DFT code", "energy_above_hull_meV_per_atom": 6, "magnetic_order": "none"}, "run_times": {"this_property": ["Our DFT code, r²SCAN single point with Bader charges (18 atoms, 150 k-points): 10 s on 16 vCPUs (AMD EPYC)."]}}